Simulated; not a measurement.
{"formula": "GaSb", "space_group": "F-43m", "property": "a dopant's or impurity's charge states, levels and formation energy", "of": {"defect": "Si on Ga's site"}, "series": ["Guests on Ga's site in GaSb (F-43m)", "Si on Ga's site in different crystals"], "results": {"r²SCAN+rVV10": {"method": {"name": "r²SCAN+rVV10 supercell at one k-point, searched from several starting structures in PBEsol, corrected for its size, and set against HSE06's band edges, with the energies of the states that are stable or nearly so from a larger supercell of 128 atoms at four k-points", "program": "VASP 6.6.1 for the supercells and the alignment of the band edges, and our DFT code for the host's permittivities, gap in HSE06 and competing phases, with our own scripts for the search, the relaxations and the size correction", "known_error": "As it's run here, 16 levels of single donors were 0.12 eV from measured ones on average, or 39% of their mean depth. It gave no value for 4 more, which may be the harder ones. The tests of the method as it's run here weren't blind: the calculation, and our rules for which values count, were refined after results on those cases had been seen, though nothing was fitted to them. With earlier builds and no larger supercell, a blind test missed our pass mark on 20 donors, whose depths were 0.15 eV from measured ones on average (75% of the mean depth). Formation energies were checked only for 8 interstitial 3d metals in Si, and were 0.43 eV (16%) from measured ones on average, and mostly too low.", "formation_energies": "They are VASP's, all lowered by 0.03 eV, which is our DFT code's difference from it on single points at a charge of +1, each with its own elements. That is because VASP's PAW files here are lighter."}, "values": {"host_band_gap_in_HSE06_eV": 0.88, "stable_charges": [1, 0], "transition_levels": [{"charges": "+1/0", "rests_on": "a hydrogen-like model with r²SCAN's band mass", "above_valence_band_eV": 0.88, "below_conduction_band_eV": 0.0, "kind": "shallow donor"}], "formation_energy_with_fermi_level_at_valence_band_top_eV": {"+1": 0.3, "0": 1.17}, "formation_energy_with_fermi_level_in_mid_gap_eV": 0.74, "growth_for_these_energies": {"favours_the_defect": "most", "chemical_potentials_from_elements_at_0_K_eV": {"Si": 0.0, "Ga": -0.42}, "in_equilibrium_with": ["elemental Sb", "elemental Si"]}}, "bader_charges": {"method": "Bader's partition of r²SCAN+rVV10's density in our DFT code, on VASP's structures and spins, in units of e. They are usually much smaller than formal charges.", "by_the_cell's_charge": {"+1": {"guest": 0.19, "atom_that_it_replaces": 0.37, "nearest_neighbours": [{"element": "Sb", "count": 4, "mean_charge": -0.28, "in_the_perfect_crystal": -0.37}]}}}, "second_code": {"method": "Our DFT code repeated the stable states in r²SCAN+rVV10 as single points on VASP's structures and spins, with its own PAW files and its own energies of the elements. It then searched each for a lower electronic state, with the spin free and the atoms held. The structures, the band edges, any change in a larger supercell and any hydrogen-like estimate are taken from the first calculation, so those aren't checked.", "formation_energy_from_the_elements_in_mid_gap": {"VASP_eV": 1.18, "dft_eV": 1.15, "difference_as_percent": -2.1}, "search_by_charge": {"+1": "It found no state more than 0.05 eV lower."}}}, "HSE06": {"method": {"name": "HSE06 supercell at one k-point, with the atoms relaxed from where r²SCAN+rVV10 left them after a search in PBEsol, and corrected for its size, with r²SCAN+rVV10's changes of energy in a larger supercell of 128 atoms at four k-points", "program": "Our DFT code, after the semilocal runs in VASP 6.6.1, with our own scripts for the search, the relaxations and the size correction", "known_error": "As it's run here, 19 levels of single donors were 0.10 eV from measured ones on average, or 32% of their mean depth. It gave no value for 1 more, which may be the harder ones. The tests of the method as it's run here weren't blind: the calculation, and our rules for which values count, were refined after results on those cases had been seen, though nothing was fitted to them. With an earlier build of VASP, no larger supercell and the atoms held, a blind test missed our pass mark on 20 donors, whose depths were 0.13 eV from measured ones on average (59% of the mean depth)."}, "values": {"host_band_gap_eV": 0.88, "stable_charges": [1, 0], "transition_levels": [{"charges": "+1/0", "rests_on": "a hydrogen-like model with r²SCAN's band mass", "above_valence_band_eV": 0.88, "below_conduction_band_eV": 0.0, "kind": "shallow donor"}]}}, "DD-RSH-CAM": {"method": {"name": "DD-RSH-CAM supercell at one k-point, with the atoms relaxed from where r²SCAN+rVV10 left them after a search in PBEsol, and corrected for its size, with r²SCAN+rVV10's changes of energy in a larger supercell of 128 atoms at four k-points", "program": "Our DFT code, after the semilocal runs in VASP 6.6.1, with our own scripts for the search, the relaxations and the size correction", "known_error": "As it's run here, 20 levels of single donors were 0.15 eV from measured ones on average, or 50% of their mean depth, and mostly too deep. The tests of the method as it's run here weren't blind: the calculation, and our rules for which values count, were refined after results on those cases had been seen, though nothing was fitted to them. With an earlier build of VASP, no larger supercell and the atoms held, a blind test missed our pass mark on 17 donors, whose depths were 0.19 eV from measured ones on average (79% of the mean depth)."}, "values": {"host_band_gap_eV": 1.01, "stable_charges": [1, 0], "transition_levels": [{"charges": "+1/0", "rests_on": "a hydrogen-like model with r²SCAN's band mass", "above_valence_band_eV": 1.01, "below_conduction_band_eV": 0.0, "kind": "shallow donor"}]}}}, "formation_energy_from_the_elements_in_mid_gap": {"about": "The guest comes from its element at 0 K, and any atom that it replaces returns to its own, so no compound limits their chemical potentials. The Fermi level is in the middle of HSE06's gap, and each method has its own lowest charge there. The elements have r²SCAN's structures and magnetic orders in each method, but for weak moments and moves worth under 0.05 eV, and any change that r²SCAN found in a larger supercell is added in each. Unless it's noted otherwise, the r²SCAN and rev-vdW-DF2 values are VASP's, shifted by our DFT code's difference from it on single points in r²SCAN. The HSE06 value comes from the same code and supercells as its levels, with no dispersion forces. The rev-vdW-DF2 value comes from single points in VASP on r²SCAN's structures and spins, at each charge within 0.5 eV of the lowest in r²SCAN. HSE06's and rev-vdW-DF2's formation energies haven't been checked against measurements.", "r²SCAN+rVV10": {"program": "VASP, shifted towards our DFT code", "charge": 1, "energy_eV": 1.15}, "HSE06": {"program": "our DFT code", "charge": 1, "energy_eV": 1.19, "by_charge_with_fermi_level_at_valence_band_top_eV": {"+1": 0.75}}, "rev-vdW-DF2": {"program": "VASP, shifted towards our DFT code", "charge": 1, "energy_eV": 1.03}, "agreement": {"on_the_sign": "they agree", "spread_eV": 0.16, "spread_as_percent_of_the_mean_size": 14}}, "explaining_quantities": {"about": "These are for the first supercell, and the charges that came out stable, except those whose energy is only an estimate. Each functional relaxes from the last one's structure, and stops once it's predicted to gain under 8 meV more (16 in r²SCAN, after its first step), so distances may be a few hundredths of an Å off its own minimum, or still the last one's. One k-point can split bonds that should be equal, by as much as 6% for a soft centre in a narrow gap, and so a splitting of that size doesn't show a real distortion. A guest's move off its site may be false too. Orbitals are Kohn–Sham ones at the supercell's one k-point, which misses the band edges, and count from that functional's own valence-band top with no correction for the cell's charge, so they aren't transition levels. The nearest atoms needn't all be bonded.", "host_band_edges_on_r²SCAN+rVV10's_structure_with_the_mean_potentials_aligned": {"r²SCAN+rVV10": {"valence_band_top_eV": 0.0, "conduction_band_bottom_eV": 0.5}, "HSE06": {"valence_band_top_eV": -0.2, "conduction_band_bottom_eV": 0.67}}, "host_static_permittivity_in_r²SCAN_principal_values": [16.3, 16.3, 16.3], "r²SCAN+rVV10": {"moments_and_shares": "within VASP's atomic spheres", "nearest_atoms_of_the_replaced_atom_Å": {"Sb": [2.64, 2.64, 2.64, 2.64]}, "by_charge": {"+1": {"no_atom_moved_in_this_functional": true, "nearest_atoms_Å": {"Sb": [2.62, 2.62, 2.62, 2.62]}, "guest_off_its_site_Å": 0.0, "largest_move_of_a_host_atom_Å": 0.04, "the_cell's_moment_μB": 0, "highest_filled_orbital": {"eV": -0.2, "percent_on_the_guest": 0}, "lowest_empty_orbital": {"eV": 0.97, "percent_on_the_guest": 14}}}}, "HSE06": {"moments_and_shares": "Hirshfeld's and Voronoi's, in our DFT code", "nearest_atoms_of_the_replaced_atom_Å": {"Sb": [2.64, 2.64, 2.64, 2.64]}, "by_charge": {"+1": {"no_atom_moved_in_this_functional": true, "nearest_atoms_Å": {"Sb": [2.62, 2.62, 2.62, 2.62]}, "guest_off_its_site_Å": 0.0, "largest_move_of_a_host_atom_Å": 0.04, "the_cell's_moment_μB": 0, "highest_filled_orbital": {"eV": -0.26, "percent_on_the_guest": 1}, "lowest_empty_orbital": {"eV": 1.36, "percent_on_the_guest": 13}}}}, "DD-RSH-CAM": {"moments_and_shares": "Hirshfeld's and Voronoi's, in our DFT code", "nearest_atoms_of_the_replaced_atom_Å": {"Sb": [2.64, 2.64, 2.64, 2.64]}, "by_charge": {"+1": {"nearest_atoms_Å": {"Sb": [2.6, 2.6, 2.61, 2.61]}, "guest_off_its_site_Å": 0.0, "largest_move_of_a_host_atom_Å": 0.04, "the_cell's_moment_μB": 0, "highest_filled_orbital": {"eV": -0.24, "percent_on_the_guest": 1}, "lowest_empty_orbital": {"eV": 1.32, "percent_on_the_guest": 14}}}}}, "structure": {"host": {"relaxed_in": "r²SCAN+rVV10", "relaxed_by": "our DFT code", "cell": {"a": 6.105}, "sites": [["Ga", "4a", 0, 0, 0], ["Sb", "4c", 0.25, 0.25, 0.25]], "starting_structure": "a calculated one from the Materials Project"}, "defect_in_r²SCAN+rVV10": {"supercell_vectors_Å": [[9.157, 0.0, -9.157], [0.0, 9.157, -9.157], [9.157, 9.157, 0.0]], "the_16_nearest_atoms_from_the_guest_by_charge_Å": {"+1": [["Sb", 1.52, -1.52, -1.51], ["Sb", -1.51, -1.52, 1.51], ["Sb", 1.51, 1.52, 1.52], ["Sb", -1.52, 1.51, -1.52], ["Ga", 3.06, 0.03, -3.05], ["Ga", -3.06, 0.03, 3.05], ["Ga", 3.06, -3.05, 0.04], ["Ga", 3.05, 3.06, -0.02], ["Ga", -3.06, -3.06, -0.03], ["Ga", 0.03, 3.06, -3.06], ["Ga", -0.03, -3.06, -3.06], ["Ga", 0.03, -3.06, 3.06], ["Ga", -3.06, 3.06, 0.02], ["Ga", 3.06, -0.03, 3.06], ["Ga", -0.03, 3.06, 3.06], ["Ga", -3.06, -0.03, -3.06]]}}}, "notes": {"on all the methods": ["Charges from +1 to −3 were calculated, in a supercell of 54 atoms whose images lie 12.9 Å apart. There, at one mean-value k-point, away from Γ, VASP relaxed 53 defect structures with PBEsol, and then, with r²SCAN+rVV10, the best at each charge that the defect held. A relaxation stops, often at its first step in the second functional, once it is predicted to gain under 4 meV more in the first or 8 meV in the second (16 after its first step), and that gain is counted. One that runs out of steps may have up to 50 meV left. The size correction (after Kumagai and Oba) uses a static permittivity of 16.3. Across a direct gap of only 0.53 eV that permittivity may be too large, and so the correction too small. Of the structures in PBEsol, 28 began from random distortions, at charges of +1, 0 and −1. Where PBEsol left other forms near the best there, the lowest few were relaxed in r²SCAN+rVV10 too. Last, four in PBEsol began from the best structure of a nearby charge. That stage found no clearly lower state that is counted.", "Only the nearest neighbours are listed, so longer bonds may be left out.", "Every value leaves out spin–orbit coupling, which in r²SCAN+rVV10 narrows the host's gap by 0.22 eV (42%).", "The host was relaxed with its symmetry kept. On a coarser k-mesh that both codes took, VASP's gap with the supercell's PAW files differs from our DFT code's in HSE06 by +0.007 eV (+0.8%), and in DD-RSH-CAM by +0.060 eV (+5.9%). The conduction-band bottom is set by our DFT code's gap, so depths below it from VASP's cells would change by as much against VASP's own.", "DD-RSH-CAM's share of exact exchange comes from the electronic permittivity in r²SCAN, and wasn't made self-consistent. Fitted to the screening in the random-phase approximation on r²SCAN's bands, its inverse range is 1.16 Å⁻¹.", "The search can still miss a lower structure. In 91 settled defects of a random sample, twelve further random starting structures at each charge that they held lowered the least energy at some Fermi level by over 0.1 eV in 11, in r²SCAN's first supercell. The median of those falls was 0.4 eV (17% of the gap), and the largest 1.9 eV. Counting unstable charges too, 27 of 424 states fell by over 0.1 eV. This record's values include no such further random structures.", "To scale any error here, 0.1 eV is 11% of this crystal's gap in HSE06. The tests and other runs of ours that the methods' notes cite mostly used earlier builds of the programs."], "on r²SCAN+rVV10": ["Aligned by the mean electrostatic potential, HSE06's valence-band top lies 0.20 eV below r²SCAN+rVV10's, and its conduction-band bottom 0.18 eV above r²SCAN+rVV10's, whose gap is 0.50 eV with the supercell's settings. Unless it is said below, a deep level stays put while those edges move, so its depth changes by that edge's shift.", "With r²SCAN+rVV10, VASP also relaxed the states that are stable or nearly so in a larger supercell, of 128 atoms whose images lie 17.3 Å apart, and corrected them likewise. That changed their energies by −0.01 eV at +1. In that cell they and the perfect crystal were last relaxed with four k-points in place of one, which by itself changed their energies by up to 0.01 eV. One more state was run in that cell, but at a charge of 0 in a form that isn't r²SCAN+rVV10's stable one, a carrier that was held in the first cell didn't stay localised there by our test, which can be too strict, so its energy is less sure. The results include those changes, while the structures are the first cell's. Any other charge takes the change of the nearest one that was repeated. Counting from the valence-band top, the first cell alone gave (+1/0) shallow, under 0.01 eV from the conduction-band bottom by a hydrogen-like model.", "The level (+1/0) is shallow: no deeper state of its electron was found by a search that began in PBEsol, and a hydrogen-like model with a calculated band mass of 0.056 free-electron masses binds it by under 0.01 eV. No negative state was found to be stable in the gap (though the crossing (+1/−1) lies only 0.21 eV inside the conduction band).", "At a charge of +1, it has 4 Sb at 2.62 Å, where Ga had 4 Sb at 2.64 Å.", "At a charge of −1 it or the atoms near it can rearrange, but the best such structure that was found misses being stable by 0.43 eV where it comes nearest: it has 3 Sb at 2.65 Å and 3 Ga at 3.14 to 3.21 Å, where Ga had 4 Sb at 2.64 Å (of which 1 Sb is now 3.90 Å away), and lies 1.7 Å off the site.", "With the Fermi level at the valence-band top, the formation energy is 4.18 eV at a charge of −2 and 5.98 eV at −3. By these runs those charges are never stable, and in a larger cell the defect may not keep them.", "The chemical potentials rest on energies at 0 K in r²SCAN+rVV10, by our DFT code, of the elements, the host and any competing phases, each relaxed within its symmetry and searched for lower magnetic states in small cells. Those phases were picked from lists of known and predicted crystals by earlier calculations and learned potentials' estimates, so one may have been missed. Unmeasured cells that seem to be only the host with a little of the guest weren't counted."], "on HSE06": ["Our DFT code then relaxed the perfect cell and five of the defect's structures in HSE06, on the same lattice but without dispersion forces. The perfect cell's atoms hardly moved. The valence-band top is the perfect cell's highest level, moved by HSE06's step from its k-point to the true top, and the gap of 0.9 eV is HSE06's by our DFT code.", "At each structure's end our DFT code searched for a lower electronic state, with the net spin free. The atoms were held in that search, so it can miss a state that is lower only once they have moved. For the states that count it found none more than 0.03 eV lower.", "With r²SCAN+rVV10, VASP also relaxed the states that are stable or nearly so in a larger supercell, of 128 atoms whose images lie 17.3 Å apart, and corrected them likewise. That changed their energies by −0.01 eV at +1. In that cell they and the perfect crystal were last relaxed with four k-points in place of one, which by itself changed their energies by up to 0.01 eV. One more state was run in that cell, but at a charge of 0 in a form that isn't r²SCAN+rVV10's stable one, a carrier that was held in the first cell didn't stay localised there by our test, which can be too strict, so its energy is less sure. HSE06 wasn't run in that cell, and its energies at those charges are given the same changes. Any other charge takes the change of the nearest one that was repeated.", "As the Fermi level rises through the gap, the defect's charge goes from +1 to 0. (+1/0) is shallow: no deeper state of its electron was found, and a hydrogen-like model with a calculated band mass of 0.056 free-electron masses binds it by under 0.01 eV. No negative state was found to be stable in the gap (though the crossing (+1/−1) lies only 0.24 eV inside the conduction band).", "Counting from the valence-band top, the study from r²SCAN+rVV10's energies, in the same gap, has (+1/0) shallow, under 0.01 eV from the conduction-band bottom by a hydrogen-like model.", "At a charge of +1, it has 4 Sb at 2.62 Å, where Ga had 4 Sb at 2.64 Å.", "At a charge of −1 it can rearrange, but the best such structure that was found misses being stable by 0.48 eV where it comes nearest: it has 3 Sb at 2.63 Å and 2 Ga at 3.15 Å, where Ga had 4 Sb at 2.64 Å (of which 1 Sb is now 3.83 Å away), and lies 1.7 Å off the site.", "The defect's own relaxation in HSE06 gained 0.00 eV at +1, 0.01 eV at 0, 0.02 eV at −1, 0.02 eV at −2 and 0.02 eV at −3.", "A shallow level's depth isn't the hybrid's own, since the model takes the mass and permittivity that the study in r²SCAN used."], "on DD-RSH-CAM": ["Our DFT code then relaxed the perfect cell and five of the defect's structures in DD-RSH-CAM, on the same lattice but without dispersion forces. The perfect cell's atoms hardly moved. The valence-band top is the perfect cell's highest level, moved by DD-RSH-CAM's step from its k-point to the true top, and the gap of 1.0 eV is DD-RSH-CAM's by our DFT code. DD-RSH-CAM's share of exact exchange falls from 100% at short range to 7% at long range, which is the inverse of the crystal's electronic permittivity, and is half way between at 0.4 Å.", "At each structure's end our DFT code searched for a lower electronic state, with the net spin free. The atoms were held in that search, so it can miss a state that is lower only once they have moved. For the states that count it found none more than 0.03 eV lower.", "With r²SCAN+rVV10, VASP also relaxed the states that are stable or nearly so in a larger supercell, of 128 atoms whose images lie 17.3 Å apart, and corrected them likewise. That changed their energies by −0.01 eV at +1. In that cell they and the perfect crystal were last relaxed with four k-points in place of one, which by itself changed their energies by up to 0.01 eV. One more state was run in that cell, but at a charge of 0 in a form that isn't r²SCAN+rVV10's stable one, a carrier that was held in the first cell didn't stay localised there by our test, which can be too strict, so its energy is less sure. DD-RSH-CAM wasn't run in that cell, and its energies at those charges are given the same changes. Any other charge takes the change of the nearest one that was repeated.", "As the Fermi level rises through the gap, the defect's charge goes from +1 to 0. (+1/0) is shallow: no deeper state of its electron was found, and a hydrogen-like model with a calculated band mass of 0.056 free-electron masses binds it by under 0.01 eV. No negative state was found to be stable in the gap (though the crossing (+1/−1) lies only 0.02 eV inside the conduction band).", "Counting from the valence-band top, the study from r²SCAN+rVV10's energies, in HSE06's gap of 0.9 eV, has (+1/0) shallow, under 0.01 eV from the conduction-band bottom by a hydrogen-like model.", "At a charge of +1, it has 4 Sb at 2.61 Å, where Ga had 4 Sb at 2.64 Å.", "At a charge of −1 it can rearrange, but the best such structure that was found misses being stable by 0.05 eV where it comes nearest: it has 3 Sb at 2.63 Å and 2 Ga at 3.14 Å, where Ga had 4 Sb at 2.64 Å (of which 1 Sb is now 3.81 Å away), and lies 1.7 Å off the site.", "The defect's own relaxation in DD-RSH-CAM gained 0.01 eV at +1, 0.01 eV at 0, 0.03 eV at −1, 0.03 eV at −2 and 0.02 eV at −3.", "A shallow level's depth isn't the hybrid's own, since the model takes the mass and permittivity that the study in r²SCAN used."]}, "run_times": ["HSE06 single point, with a search for lower states, in our DFT code (54 atoms): 175 s on 8 vCPUs (AMD EPYC).", "HSE06 relaxation, with a search for lower states, in our DFT code, 6 runs (54 atoms): 77 to 544 s each on 8 vCPUs (AMD EPYC, Intel Xeon).", "HSE06 band edges of the host in our DFT code (2 atoms): 7 s on 16 vCPUs (AMD EPYC).", "DD-RSH-CAM single point, with a search for lower states, in our DFT code (54 atoms): 216 s on 8 vCPUs (AMD EPYC).", "DD-RSH-CAM relaxation, with a search for lower states, in our DFT code, 6 runs (54 atoms): 134 to 2,331 s each on 8 vCPUs (AMD EPYC, Intel Xeon).", "DD-RSH-CAM band edges of the host in our DFT code (2 atoms): 6 s on 16 vCPUs (AMD EPYC).", "HSE06 single point of a reference in our DFT code, 2 runs (2 to 4 atoms): 7 to 23 s each on 8 vCPUs (AMD EPYC).", "r²SCAN+rVV10 single point, with a search for lower states, in our DFT code, 2 runs (54 atoms): 44 to 102 s each on 8 vCPUs (AMD EPYC, Intel Xeon).", "r²SCAN+rVV10 single point of a reference in our DFT code, 2 runs (2 to 4 atoms): 5 to 6 s each on 8 vCPUs (AMD EPYC)."]}